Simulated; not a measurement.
{"formula": "Li4P2S6", "space_group": "P-3m1", "property": "electronic permittivity and Born charges", "method": {"name": "HSE06 perturbation theory, with the ions held, on the structure from r²SCAN", "program": "dft", "known_error": "In our tests of HSE06 on 19 crystals without moments, the electronic permittivity was typically 2% from the measured one, and at worst 35% too low."}, "notes": ["The indices and the reflectance, at normal incidence, hold well below the gap and above the vibrations, and the polarisability is by Clausius and Mossotti's relation. A single permittivity is a mean over directions, and the single index and the reflectance follow from the mean electronic permittivity. The principal indices are listed lowest first, and the birefringence is their spread.", "Tensors have x along a and y in the plane of a and b, and a Born tensor is that of the atom at its site's listed position, with a row for each direction of the field. An element's sites are numbered in the structure's order.", "The structure's stability wasn't tested in HSE06.", "The remaining notes are on the crystal's structure and ground state.", "The gap in r²SCAN is typically 20 to 30% too narrow, by our tests."], "caution": "The crystal's structure or ground state is in some doubt; see the notes after the results.", "structure": {"cell": {"a": 10.541, "c": 6.608}, "sites": [["Li", "6g", 0.3331, 0, 0], ["Li", "6h", 0.3335, 0, 0.5], ["P", "2c", 0, 0, 0.3302], ["P", "2d", "1/3", "2/3", 0.1654], ["P", "2d", "1/3", "2/3", 0.8239], ["S", "6i", 0.1082, 0.8918, 0.7412], ["S", "6i", 0.2253, 0.7747, 0.2392], ["S", "6i", 0.4416, 0.5584, 0.7534]], "relaxed_in": "r²SCAN", "starting_structure": "a calculated one from the Materials Cloud three-dimensional crystals database, as copied in the data set Massive Atomic Diversity"}, "values": {"electronic_permittivity": 4.83, "refractive_index": 2.2, "principal_refractive_indices": [2.067, 2.259, 2.259], "birefringence": 0.192, "reflectance_below_the_gap": 0.14, "electronic_polarisability_Å3_per_formula_unit": 28.4, "electronic_permittivity_tensor": [[5.1, 0, 0], [0, 5.1, 0], [0, 0, 4.27]], "born_charges_e": [{"site": "Li1", "mean": 1.26, "tensor": [[1.32, 0, 0], [0, 1.32, -0.01], [0, 0.18, 1.14]]}, {"site": "Li2", "mean": 1.36, "tensor": [[1.33, 0, 0], [0, 1.33, -0.02], [0, 0.17, 1.42]]}, {"site": "P1", "mean": 2.24, "tensor": [[2.67, 0, 0], [0, 2.67, 0], [0, 0, 1.39]]}, {"site": "P2", "mean": 2.24, "tensor": [[2.69, 0, 0], [0, 2.69, 0], [0, 0, 1.35]]}, {"site": "P3", "mean": 2.22, "tensor": [[2.7, 0, 0], [0, 2.7, 0], [0, 0, 1.27]]}, {"site": "S1", "mean": -1.62, "tensor": [[-2.0, 0.4, -0.29], [0.4, -1.54, 0.17], [-0.41, 0.24, -1.32]]}, {"site": "S2", "mean": -1.62, "tensor": [[-2.01, 0.4, 0.3], [0.4, -1.54, -0.17], [0.42, -0.24, -1.3]]}, {"site": "S3", "mean": -1.62, "tensor": [[-2.02, 0.41, 0.34], [0.41, -1.55, -0.2], [0.49, -0.28, -1.28]]}]}, "ground_state": {"method": "r²SCAN", "program": "dft", "energy_above_hull_meV_per_atom": 0, "magnetic_order": "none"}, "notes_on_the_results": {"notes": ["The remaining notes are on the crystal's structure and ground state.", "Learned potentials relaxed some other structures of this formula and put them higher, and DFT didn't calculate them, so one may still be lower."]}, "run_times": {"this_property": ["HSE06 single point (36 atoms, 9 k-points): 29 s on 16 vCPUs (Intel Xeon).", "HSE06 DFPT permittivity and Born charges with their ground state (36 atoms, 9 k-points, further k-points of its own for the field's response): 97 s on 32 vCPUs (Intel Xeon).", "Together these used 59 vCPU-minutes."]}}